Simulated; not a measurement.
{"formula": "Sr3PbTe4", "space_group": "Pmmm", "property": "orbital make-up of the electronic states", "method": {"name": "r²SCAN+rVV10, with Löwdin's projections of the states", "program": "our DFT code", "known_error": "In our tests on 61 crystals, our DFT code and VASP agreed within 0.05 eV on a centre and 1 point on a share nine times in ten, but another choice of orbitals often changes a share by 10 to 60% of itself, and typically moves a centre by 0.1 eV, or by 0.3 for an early metal's d and 0.7 for a metal's p."}, "notes": ["Our DFT code projects the states on free atoms' orbitals, made orthogonal by Löwdin's method, and our own script averages over energy, so counts and shares are approximate.", "A shell's centre is the mean energy of the middle 80% of its filled states, over all its element's atoms, and its marks are the means around their 10% and 90% points. Its count includes its share of the bonds, so a formally empty shell has one too.", "Energies are from the valence-band top, and states are counted down to −17 eV. A shell may have gaps between its marks, so its centre is a mean and needn't be a level. Weight in a distant band can pull a mark far out, and the centre too.", "The shares of the highest filled and the lowest empty state are means over any states that are degenerate with them. Those within 0.3 eV can differ, since a flatter band nearby can outweigh that state.", "The rest of the states lies in shells that aren't named, such as most elements' outer s, or in no orbital, as between the atoms. Most metals' empty p shells aren't projected on, so their neighbours' counts and shares take in part of that weight.", "The empty d shell of Sr is projected on for the shares, and not for the counts.", "The d shell of Sr is wide enough to take in part of the neighbours' states, so its weight in the filled states can be too high.", "These states are calculated without spin–orbit coupling, which would split Pb 6p and Te 5p.", "The remaining notes are on the crystal's structure and ground state.", "Without spin–orbit coupling, the gap in r²SCAN+rVV10 of a compound of Pb, Bi or Po can be far wider than the real one, as it is in PbTe and Bi₂Te₃.", "With spin–orbit coupling a gap in r²SCAN+rVV10 is usually too narrow, so it needn't be nearer the real one than the gap without."], "values": {"filled_shells": {"Pb 6s": {"electrons_per_atom": 2.0, "centre_eV": -7.12, "lower_mark_eV": -9.6, "upper_mark_eV": -2.2}, "Pb 6p": {"electrons_per_atom": 1.7, "centre_eV": null, "lower_mark_eV": null, "upper_mark_eV": -1.2}, "Te 5s": {"electrons_per_atom": 1.8, "centre_eV": -9.84, "lower_mark_eV": -10.3, "upper_mark_eV": -9.1}, "Te 5p": {"electrons_per_atom": 5.2, "centre_eV": -1.3, "lower_mark_eV": -2.5, "upper_mark_eV": -0.5}}, "shares_within_0.3_eV_of_the_valence_band_top_percent": {"Te 5p": 78, "Pb 6s": 9, "Sr 4d": 9, "Pb 6p": 2, "the rest": 2}, "shares_within_0.3_eV_of_the_conduction_band_bottom_percent": {"Pb 6p": 81, "Te 5s": 7, "Te 5p": 7, "Sr 4d": 1, "the rest": 4}, "shares_of_the_highest_filled_state_percent": {"Te 5p": 77, "Pb 6s": 14, "Sr 4d": 9, "the rest": 1}, "shares_of_the_lowest_empty_state_percent": {"Pb 6p": 89, "Te 5s": 8, "the rest": 3}}, "structure": {"cell": {"a": 4.687, "b": 6.623, "c": 9.388}, "sites": [["Sr", "1a", 0, 0, 0], ["Sr", "2t", 0.5, 0.5, 0.2515], ["Pb", "1c", 0, 0, 0.5], ["Te", "1e", 0, 0.5, 0], ["Te", "1g", 0, 0.5, 0.5], ["Te", "2s", 0.5, 0, 0.2538]], "relaxed_in": "r²SCAN+rVV10", "starting_structure": "a guess, made by putting other elements into another crystal's structure, and relaxing or resizing it with learned potentials"}, "ground_state": {"method": "r²SCAN+rVV10", "program": "our DFT code", "energy_above_hull_meV_per_atom": 12, "magnetic_order": "none"}, "notes_on_the_results": {"notes": ["Part of Pb 6p lies far down, among the s bands, which pull its lower mark down to −9.1 eV, and can pull its centre too, which comes out at −2.77 eV, so neither is given as a value."]}, "run_times": {"this_property": ["Our DFT code, r²SCAN+rVV10 single point with density of states, 2 runs (8 atoms, 72 k-points, 648-point k-mesh for the density of states): 31 to 49 s each on 16 vCPUs (Intel Xeon).", "Of these, the runs added for the analysis of the shells (methods run: r²SCAN+rVV10) used 13 vCPU-minutes.", "Of these, the runs added for the analysis of the band edges (methods run: r²SCAN+rVV10) used 8.3 vCPU-minutes.", "A calculation may also rest on runs that weren't added for it."]}}